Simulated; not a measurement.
{"formula": "Cu2SiTe2Se", "space_group": "Cmc2_1", "property": "relaxed structure and formation energy", "method": {"name": "r²SCAN", "program": "dft", "known_error": "On compounds other than oxides and halides in our tests, it missed measured formation enthalpies by 0.06 eV per atom and volumes by 1.6% on average. Its competing phases and elements may have used any of our builds. Put on one zero, their energies agreed within 0.13 meV per atom in nine of ten, but about one magnetic run in fifty ended in another state."}, "notes": ["A learned potential took the relaxation's first steps, and DFT finished it. No distortion of lower symmetry was looked for, except any that an order of spins or orbitals brings, so the crystal may be unstable against one.", "The values with spin–orbit coupling rest on a further run, with no atom moved. All the others leave it out.", "The hull is built from a list of measured and predicted phases of these elements, in the same method. Most of those were relaxed by a learned potential and then loosely by DFT, which in a few left the potential's cell as it was.", "In our tests the cohesive energies of 22 transition metals missed by 0.4 eV per atom on average, and a compound carries its elements' errors in proportion.", "Our list of phases has no other structure of this formula, so none was compared.", "r²SCAN puts Cu's and Ag's filled d levels too high, so such a compound's gap is typically 0.6 to 1.1 eV too narrow, and can close."], "caution": "Some of these results are doubtful; see the notes after them.", "structure": {"cell": {"a": 12.328, "b": 7.022, "c": 6.695}, "sites": [["Cu", "8b", 0.1559, 0.1746, 0], ["Si", "4a", 0, 0.3454, 0.4967], ["Te", "8b", 0.1651, 0.1727, 0.3803], ["Se", "4a", 0, 0.34, 0.8654]], "relaxed_in": "r²SCAN", "before_relaxation": {"source": "a calculated one from the Alexandria database", "space_group": "Cmc2_1", "cell": {"a": 12.436, "b": 7.089, "c": 6.755}, "sites": [["Cu", "8b", 0.1561, 0.1752, 0], ["Si", "4a", 0, 0.3447, 0.496], ["Te", "8b", 0.1654, 0.1715, 0.38], ["Se", "4a", 0, 0.3402, 0.8653]]}}, "values": {"formation_energy_eV_per_atom": -0.159, "energy_above_hull_meV_per_atom": 65, "cohesive_energy_eV_per_atom": 3.41, "band_gap_eV": 0.49, "gap_is_direct": false, "least_direct_gap_eV": 0.65, "density_g_per_cm3": 5.61, "volume_Å3_per_atom": 24.15, "magnetic_order": "none", "formation_energy_with_spin_orbit_eV_per_atom": -0.152, "band_gap_with_spin_orbit_eV": 0.48, "least_direct_gap_with_spin_orbit_eV": 0.61, "dimensions_of_bonding": 3, "is_polar": true, "nearest_neighbours_Å": {"Si–Se": 2.38, "Cu–Se": 2.42, "Si–Te": 2.49}, "neighbours": {"Cu": "1 Se at 2.42 Å and 3 Te (1 at 2.55, 1 at 2.57 and 1 at 2.58 Å) [CuSeTe₃ tetrahedron, angles 105 to 114°]", "Si": "2 Se at 2.38 and 2.47 Å and 2 Te at 2.49 Å [SiSe₂Te₂ tetrahedron]", "Te": "1 Si at 2.49 Å and 3 Cu (1 at 2.55, 1 at 2.57 and 1 at 2.58 Å)", "Se": "2 Si at 2.38 and 2.47 Å and 2 Cu at 2.42 Å"}, "shortest_distances_of_other_pairs_Å": {"Cu–Cu": 3.84, "Cu–Si": 3.88, "Si–Si": 3.99}, "lowest_mixture_of_other_formulas": [{"formula": "Cu3SiTe4", "space_group": "I-42m", "share_of_atoms": 0.583, "formation_energy_eV_per_atom": -0.135, "structure_is_from": "Alexandria"}, {"formula": "SiSe2", "space_group": "P2_1/c", "share_of_atoms": 0.25, "formation_energy_eV_per_atom": -0.526, "structure_is_by_analogy": true}, {"formula": "Cu7Te4", "space_group": "P-3m1", "share_of_atoms": 0.115, "formation_energy_eV_per_atom": -0.081, "structure_is_from": "OQMD"}, {"formula": "Cu4Si", "space_group": "P2_13", "share_of_atoms": 0.052, "formation_energy_eV_per_atom": -0.081, "structure_is_from": "our own calculations"}], "energy_above_that_mixture_meV_per_atom": 65}, "notes_on_the_results": {"notes": ["With a gap as narrow as this crystal's, r²SCAN can put the wrong valley lowest, as it does in Ge.", "Through its 3 Te and 1 Se, Cu shares corners with 7 Cu (Cu–Se/Te–Cu 105 to 110°) and 5 Si. Through its 2 Te and 2 Se, Si shares corners with 10 Cu and 2 Si (Si–Se–Si 111°).", "The formation energy is relative to fcc Cu, diamond Si, trigonal Te and trigonal Se.", "The SiSe₂ in the mixture lies 9 meV per atom below a measured form, which is in space group Ibam (COD 2107125).", "No moments survive from a start with parallel spins.", "The band gap is indirect, from a point near k = (1, 0.25, 0) to a point near k = (0.01, 0.65, 0.23). At their nearest, the two edges' k-points lie 0.23 Å⁻¹ apart. The least direct gap lies at a point near k = (0.99, 0.3, 0.17). Here k is in the reciprocal axes of the conventional cell."]}, "run_times": {"relaxation_and_ground_state": ["The learned potential PET-MAD, first guess at the structure, which DFT may not use (12 atoms): 11 s on 4 vCPUs (AMD EPYC).", "r²SCAN single point, 3 runs (12 atoms): from 16 s (48 k-points) to 32 s (128 k-points) on 4 vCPUs (AMD EPYC), summing to 72 s.", "r²SCAN relaxation (12 atoms, 72 k-points, 6 steps): 15 s on 16 vCPUs (AMD EPYC).", "r²SCAN single point with band energies (12 atoms, 96 k-points, bands at 101 k-points): 24 s on 16 vCPUs (AMD EPYC).", "r²SCAN single point with band energies, 3 runs (12 atoms, 96 k-points): from 30 s (bands at 17 k-points) to 35 s (bands at 34 k-points) on 4 vCPUs (AMD EPYC), summing to 99 s.", "r²SCAN+SOC single point with band energies (12 atoms, 48 k-points, bands at 12 k-points): 29 s on 16 vCPUs (AMD EPYC).", "Together these used 30 vCPU-minutes."]}}